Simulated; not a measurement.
{"formula": "Ca2Zn2Ga", "space_group": "C2/m", "property": "electric field gradients and quadrupole couplings", "method": {"name": "r²SCAN", "program": "dft", "known_error": "In our tests on 74 crystals, 83 quadrupole couplings of various elements lay typically 10% from the measured ones, and within 25% four times in five, though small ones can be far off."}, "notes": ["The gradients are for atoms at rest. Vzz is the tensor's principal value of largest size. A coupling is the size of eQVzz/h, for the isotope's tabulated quadrupole moment Q (Stone, IAEA, INDC(NDS)-0833, 2021). A site's number counts its element's sites in the structure's order."], "caution": "Some of these results are doubtful; see the notes after them.", "structure": {"cell": {"a": 10.719, "b": 4.423, "c": 10.883, "beta": 117.3}, "sites": [["Ca", "4i", 0.0199, 0, 0.3406], ["Ca", "4i", 0.1991, 0, 0.1121], ["Zn", "4i", 0.3586, 0, 0.4411], ["Zn", "4i", 0.4979, 0, 0.115], ["Ga", "4i", 0.2721, 0, 0.6542]], "relaxed_in": "r²SCAN", "starting_structure": "a calculated one from the Alexandria database"}, "values": {"sites": {"Ca1": {"Vzz_1e21_V_per_m2": 0.92, "asymmetry": 0.26, "isotope": "43Ca", "quadrupole_coupling_size_MHz": 0.909, "highest_NQR_line_MHz": 0.194}, "Ca2": {"Vzz_1e21_V_per_m2": 0.89, "asymmetry": 0.64, "isotope": "43Ca", "quadrupole_coupling_size_MHz": 0.882, "highest_NQR_line_MHz": 0.181}, "Zn1": {"Vzz_1e21_V_per_m2": 4.07, "asymmetry": 0.62, "isotope": "67Zn", "quadrupole_coupling_size_MHz": 12.0, "highest_NQR_line_MHz": 3.38}, "Zn2": {"Vzz_1e21_V_per_m2": -4.96, "asymmetry": 0.29, "isotope": "67Zn", "quadrupole_coupling_size_MHz": 14.6, "highest_NQR_line_MHz": 4.32}, "Ga": {"Vzz_1e21_V_per_m2": 5.5, "asymmetry": 0.1, "Vzz_axis": "towards a neighbouring Zn", "isotope": "69Ga", "quadrupole_coupling_size_MHz": 22.7, "highest_NQR_line_MHz": 11.4}}}, "ground_state": {"method": "r²SCAN", "program": "dft", "energy_above_hull_meV_per_atom": 23, "magnetic_order": "none"}, "notes_on_the_results": {"notes": ["By Löwdin's projections, Ga's p orbital along the axis of Vzz holds 1.00 electrons, and the two across it 1.11 each on average. These counts move charge from anions to cations, so they compare only between sites with like neighbours, and to about 0.03 electron. In our tests an imbalance of under 0.2 electron followed the gradient poorly.", "At Ca1, Ca2, Zn1 and Zn2, a coarser mesh of k-points may change the gradient by up to a quarter, or by 0.04 × 10²¹ V/m² where it is small."]}, "run_times": {"this_property": ["r²SCAN single point with electric field gradients, 2 runs (10 atoms): 26 s (960 k-points) and 46 s (1,920 k-points) on 16 vCPUs (AMD EPYC).", "r²SCAN single point (10 atoms, 450 k-points): 18 s on 16 vCPUs (AMD EPYC).", "Together these used 24 vCPU-minutes."]}}